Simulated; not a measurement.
{"formula": "Y4Fe3B6", "space_group": "C2/m", "property": "vacancy", "of": {"defect": "Fe vacancy", "site": ["Fe", "2a", 0, 0, 0], "charge": 0}, "method": {"name": "r²SCAN supercell, relaxed in a fixed cell", "program": "dft", "known_error": "In 25 pure metals the vacancy's energy was 0.3 eV from the measured one on average and up to 1.1 eV off; no alloy or metallic compound was checked, and of magnetic compounds only two oxides, whose O vacancies were 0.3 and 0.9 eV too high."}, "notes": ["It is in an antiferromagnetic supercell of 78 atoms that repeats every 9.3 Å.", "In the compound the chemical potential of Fe is at most its element's, and wherever it is lower, the vacancy costs less by as much.", "An element's sites are numbered in the order in which the structure lists them.", "The remaining notes are on the crystal's structure and ground state.", "r²SCAN puts the magnetic metals Cr, Fe and Co too low in energy beside many of their compounds, so one that has been made can seem unstable, most of all where that element is among its competing phases.", "r²SCAN can give a metal moments that are too large, or that the real one lacks, and can choose the wrong order."], "caution": "The crystal's structure or ground state is in some doubt; see the notes after the results.", "values": {"formation_energy_with_its_atom_put_in_its_element_eV": 1.42, "the_same_with_no_atom_moved_eV": 1.51, "element_as": "ferromagnetic bcc Fe (space group Im-3m)", "change_of_net_moment_muB": 2.1}, "structure": {"cell": {"a": 9.312, "b": 5.346, "c": 7.526, "beta": 105.2}, "sites": [["Y", "4i", 0.2244, 0, 0.769], ["Y", "4i", 0.4444, 0, 0.2318], ["Fe", "2a", 0, 0, 0], ["Fe", "4i", 0.1279, 0, 0.3315], ["B", "4h", 0, 0.1679, 0.5], ["B", "8j", 0.1669, 0.334, 0.5013]], "relaxed_in": "r²SCAN", "starting_structure": "a calculated one from the Materials Project"}, "ground_state": {"method": "r²SCAN", "program": "dft", "energy_above_hull_meV_per_atom": 75, "magnetic_order": "antiferromagnetic"}, "notes_on_the_results": {"notes": ["Of the sites that DFT relaxed, the cheapest is Fe1.", "Relaxing moves the nearest atoms: 2 Fe by 0.02 Å inwards.", "A learned potential (PET-OMat) gave DFT its first guess, and found no other low minimum by pushing the atoms around this vacancy. A further site was relaxed only with that potential, which puts Fe2 higher, though it can misrank them.", "The remaining notes are on the crystal's structure and ground state.", "The crystal's relaxation began in space group R-3m with 13 atoms in the primitive cell, and didn't keep that symmetry.", "Against the structure on which the magnetic orders were first compared, the lowest one's relaxation strains the crystal by up to 8.2% and shifts atoms by up to 0.31 Å."]}, "run_times": {"this_property": ["The learned potential PET-OMat, relaxations of a supercell with a vacancy (77 atoms, 2 defect positions): 28 s on 16 vCPUs (Intel Xeon).", "r²SCAN relaxation in a fixed cell, 2 runs (18 k-points, spin-polarised): 1.9 min (78 atoms, 4 steps) and 2.0 min (77 atoms, 5 steps) on 16 vCPUs (Intel Xeon).", "r²SCAN single point, 4 runs (spin-polarised): from 30 s (26 atoms, 54 k-points) to 8.6 min (26 atoms, 432 k-points) on 16 vCPUs, summing to 18 min.", "Together these used 6.1 vCPU-hours.", "Its runs, timed or not, include those on the perfect crystal, but not any shared ones behind its element's energy."]}}